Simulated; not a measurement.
{"formula": "Tm3Al2", "space_group": "P4_2/mnm", "property": "relaxed structure and formation energy", "method": {"name": "r²SCAN", "program": "our DFT code", "known_error": "On compounds of trivalent lanthanides with 4f in the core in our tests, it missed measured volumes by 1.5% and five formation enthalpies by 0.1 eV per atom on average. Its competing phases and elements may have used one too. Put on one zero, their energies agreed within 0.13 meV per atom in nine of ten, but about one magnetic run in fifty ended in another state."}, "notes": ["A learned potential took the relaxation's first steps, and DFT finished it. No distortion of lower symmetry was looked for, except any that an order of spins or orbitals brings, so the crystal may be unstable against one.", "The hull is built from a list of measured and predicted phases of these elements, in the same method. Most of those were relaxed by a learned potential and then loosely by DFT, which in a few left the potential's cell as it was.", "The states at the Fermi level are averaged over about 0.1 eV.", "A label such as Tm1 counts that element's sites, in the structure's order.", "Tm is calculated as trivalent, with its 4f electrons held in the core, so their moment and levels are left out. Its PAW file is pslibrary's, regenerated with an added f projector that was set by agreement with VASP."], "caution": "Some of these results are doubtful; see the notes after them.", "structure": {"cell": {"a": 8.08, "c": 7.498}, "sites": [["Tm", "4d", 0, 0.5, 0.25], ["Tm", "4f", 0.1518, 0.1518, 0], ["Tm", "4g", 0.2985, 0.7015, 0], ["Al", "8j", 0.3809, 0.3809, 0.1984]], "relaxed_in": "r²SCAN", "before_relaxation": {"source": "a calculated one from the Materials Project", "space_group": "P4_2/mnm", "cell": {"a": 8.074, "c": 7.501}, "sites": [["Tm", "4d", 0, 0.5, 0.25], ["Tm", "4f", 0.1518, 0.1518, 0], ["Tm", "4g", 0.2982, 0.7018, 0], ["Al", "8j", 0.3812, 0.3812, 0.1983]]}}, "values": {"formation_energy_eV_per_atom": -0.376, "energy_above_hull_meV_per_atom": 11, "band_gap_eV": 0.0, "states_at_fermi_level_per_eV_per_atom": 0.61, "unenhanced_sommerfeld_coefficient_mJ_per_K2_per_mol_of_atoms": 1.43, "density_g_per_cm3": 7.61, "volume_Å3_per_atom": 24.48, "magnetic_order_without_4f_moments": "antiferromagnetic", "kind_of_order_is_decided_in_this_method": true, "net_moment_without_4f_moments_μB_per_formula_unit": 0.0, "dimensions_of_bonding": 3, "is_polar": false, "nearest_neighbours_Å": {"Al–Al": 2.72, "Tm–Al": 3.01}, "neighbours": {"Tm1": "4 Al at 3.25 Å and 10 Tm (4 at 3.46, 4 at 3.60 and 2 at 3.75 Å)", "Tm2": "6 Al (2 at 3.01 and 4 at 3.16 Å) and 5 Tm (1 at 3.47 and 4 at 3.60 Å)", "Tm3": "6 Al (2 at 3.05 and 4 at 3.06 Å) and 4 Tm at 3.46 Å", "Al": "2 Al at 2.72 and 2.98 Å and 8 Tm at 3.01 to 3.25 Å"}, "lowest_mixture_of_other_formulas": [{"formula": "Tm2Al", "space_group": "Pnma", "share_of_atoms": 0.6, "formation_energy_eV_per_atom": -0.335, "structure_is_by_analogy": true}, {"formula": "TmAl", "space_group": "Pbcm", "share_of_atoms": 0.4, "formation_energy_eV_per_atom": -0.464, "structure_is_from": "the Materials Project"}], "energy_above_that_mixture_meV_per_atom": 11}, "measured": ["The measured magnetic order is antiferromagnetic, down to 1.4 K, by magnetisation measurements (Barbara et al., Journal of Applied Physics, 1968). The calculation holds the 4f electrons of Tm in the core, and so leaves out their moments.", "The measured Néel temperature is 3 K, by magnetisation measurements (Barbara et al., Journal of Applied Physics, 1968). The calculation holds the 4f electrons of Tm in the core, and so leaves out their moments.", "A real order can be non-collinear, or repeat over a longer distance than any of the few arrangements that are calculated."], "notes_on_the_results": {"notes": ["Its only moments lie outside the 4f shells of Tm. The real crystal's order would be set by the 4f moments, which are left out.", "The formation energy is relative to hcp Tm (with weak ferromagnetic 5d moments in r²SCAN; another order or stacking of that metal may lie slightly lower) and fcc Al.", "Another structure of this formula, one built by analogy with a form of Tm₃Ga₂, in space group I4/mcm, is level with the crystal, and its volume is about 2% larger.", "The relaxed crystal is itself among the listed phases, one from the Materials Project, and the Materials Project or the COD lists a sample in its space group.", "Formation energies here have false steps from one lanthanide to the next. The energy above the hull mostly cancels these steps. These calculations overstate the lanthanides' contraction. In our r²SCAN tests against measured cells, insulators' volumes were typically 2% too large with Pr or Nd and 1 to 2% too small with Dy to Tm, against 0.5% too large with Y, La or Lu.", "Only some starts reach its moments, and DFT often gives such a metal moments that the real one lacks, so this one's may not be real."]}, "run_times": {"relaxation_and_ground_state": ["The learned potential PET-OMat, first guess at the structure, which DFT may not use (20 atoms): 8 s on 4 vCPUs (AMD EPYC).", "Our DFT code, r²SCAN single point, 2 runs (20 atoms): 17 s (72 k-points, light settings) and 45 s (3×3×3 k-mesh, spin-polarised) on 4 vCPUs (AMD EPYC).", "Our DFT code, r²SCAN single point, 11 runs (20 atoms): from 11 s (180 k-points) to 2.3 min (180 k-points, spin-polarised) on 16 vCPUs, summing to 6.4 min.", "Our DFT code, r²SCAN relaxation (20 atoms, 5×5×5 k-mesh, 5 steps): 14 s on 16 vCPUs (AMD EPYC).", "Our DFT code, r²SCAN single point with band energies (20 atoms, 180 k-points, bands at 88 k-points, spin-polarised): 3.2 min on 16 vCPUs (AMD EPYC).", "Together these used 2.7 vCPU-hours."]}}